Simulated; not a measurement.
{"formula": "PtCu2Au", "space_group": "Fm-3m", "property": "Mössbauer parameters", "of": {"nucleus": "197Au"}, "method": {"name": "r²SCAN", "program": "dft", "known_error": "In our tests on ten salts, and no alloy, its splittings missed the measured ones by 0.4 mm/s on average, and by as much where they were small."}, "notes": ["The parameters are for atoms at rest. They are calculated with harder PAW data than usual. Velocities are for the γ ray of 77.3 keV.", "The values leave out spin–orbit coupling."], "values": {"sites": {"Au": {"isomer_shift_mm_per_s": null, "quadrupole_splitting_mm_per_s": 0}}}, "structure": {"cell": {"a": 6.055}, "sites": [["Pt", "4a", 0, 0, 0], ["Cu", "8c", 0.25, 0.25, 0.25], ["Au", "4b", 0.5, 0.5, 0.5]], "relaxed_in": "r²SCAN", "starting_structure": "a calculated one from the Alexandria database"}, "ground_state": {"method": "r²SCAN", "program": "dft", "energy_above_hull_meV_per_atom": 28, "magnetic_order": "none"}, "notes_on_the_results": {"notes": ["At Au the isomer shift comes out as +0.84 mm/s.", "By Löwdin's projections, Au's d orbitals hold 9.74 electrons. These counts move charge from anions to cations, so they compare only between sites with like neighbours, and to about 0.03 electron.", "The isomer shift is against a source in Pt, from the density at the nucleus by a straight line that is fitted to the measured shifts of 12 sites. It misses those by nearly a fifth of their range, so the shift isn't given as a value.", "The remaining notes are on the crystal's structure and ground state.", "The crystal lies 28 meV per atom above another structure of this formula, one from Alexandria in space group Cmmm."]}, "run_times": {"this_property": ["r²SCAN single point with electric field gradients, 2 runs (4 atoms, 800 eV cutoff): 30 s (19×19×19 k-mesh) and 59 s (26×26×26 k-mesh) on 4 vCPUs (Intel Xeon).", "r²SCAN single point (4 atoms, 16×16×16 k-mesh): 15 s on 4 vCPUs (Intel Xeon).", "Together these used 6.9 vCPU-minutes."]}}